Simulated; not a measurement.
{"formula": "C24H36N2O4S2", "space_group": "P-1", "property": "refractive index and optical absorption", "method": {"name": "r²SCAN+rVV10 by independent particles, moved to HSE06's gap, without excitons, local fields, phonons or spin–orbit coupling", "program": "dft", "known_error": "In our tests on three crystals of molecules or rare-gas atoms the refractive index was 6 to 9% too high, partly because their relaxed cells are denser than the measured ones."}, "notes": ["Local fields, which are strong in a molecule or a molecular ion, would lower the index most along its bonds, and can halve the birefringence, though they hardly changed a carbonate's.", "The onsets rest on HSE06's gap, which is too narrow in such crystals, and leave out excitons, which lower a real edge and so take back much of that error, or reverse it. In our two tests, that gap lay 0.3 and 0.4 eV above the measured edge of absorption.", "Coordinates of k are in the reciprocal axes of the conventional cell.", "The remaining notes are on the crystal's structure and ground state.", "In a crystal of molecules, the gap in r²SCAN+rVV10 was typically 35 to 45% narrower than by G₀W₀ in our tests."], "caution": "The crystal's structure or ground state is in some doubt; see the notes after the results.", "values": {"refractive_index_at_long_wavelengths": 1.68, "electronic_permittivity": 2.82, "refractive_index_at_589_nm": 1.71, "refractive_index_at_589_nm_by_polarisation": {"at 41° from a": 1.58, "at 41° from c": 1.75, "at 50° from a": 1.79}, "birefringence_at_long_wavelengths": 0.182, "birefringence_at_589_nm": 0.209, "abbe_number": 32, "onset_of_direct_absorption_at_1_per_μm_eV": 4.76, "onset_above_band_gap_eV": 0.0, "onset_of_direct_absorption_at_10_per_μm_eV": 4.85, "direct_absorption_at_589_nm_per_μm": 0, "efficiency_of_an_ideal_solar_cell_0.5_μm_thick_by_direct_absorption_percent": 0.0}, "structure": {"cell": {"a": 5.056, "b": 9.71, "c": 12.455, "alpha": 96.56, "beta": 99.38, "gamma": 97.5}, "sites": [["C", "2i", -0.0724, 0.219, 0.031], ["C", "2i", -0.0011, 0.1594, 0.1265], ["C", "2i", 0.1171, 0.1842, 0.5414], ["C", "2i", 0.0955, 0.3371, 0.0132], ["C", "2i", 0.3254, 0.8421, 0.0497], ["C", "2i", 0.23, 0.2159, 0.2031], ["C", "2i", 0.3248, 0.3961, 0.0899], ["C", "2i", 0.4135, 0.2035, 0.5965], ["C", "2i", 0.4108, 0.4925, 0.4432], ["C", "2i", 0.3921, 0.3351, 0.1844], ["C", "2i", 0.4768, 0.075, 0.6501], ["C", "2i", 0.4859, 0.3332, 0.6838], ["H", "2i", -0.0133, 0.1509, 0.5985], ["H", "2i", 0.1307, 0.9321, 0.8585], ["H", "2i", 0.0747, 0.1042, 0.4693], ["H", "2i", 0.0583, 0.2805, 0.5148], ["H", "2i", 0.0449, 0.3848, 0.9392], ["H", "2i", 0.3707, 0.7733, 0.1112], ["H", "2i", 0.3056, 0.9441, 0.0924], ["H", "2i", 0.2488, 0.5562, 0.4461], ["H", "2i", 0.2849, 0.169, 0.2768], ["H", "2i", 0.2993, 0.6544, 0.2779], ["H", "2i", 0.3131, 0.384, 0.4178], ["H", "2i", 0.3139, 0.9109, 0.3058], ["H", "2i", 0.4988, 0.8582, 0.0079], ["H", "2i", 0.3436, 0.0541, 0.7093], ["H", "2i", 0.3616, 0.3199, 0.7469], ["H", "2i", 0.4438, 0.9812, 0.5892], ["H", "2i", 0.4527, 0.4892, 0.0772], ["H", "2i", 0.5415, 0.2179, 0.5342], ["O", "2i", 0.1309, 0.5134, 0.771], ["O", "2i", 0.2527, 0.6865, 0.646], ["N", "2i", 0.4295, 0.4613, 0.638], ["S", "2i", 0.3263, 0.5837, 0.7155]], "relaxed_in": "r²SCAN+rVV10", "starting_structure": "a measured one from the Crystallography Open Database"}, "ground_state": {"method": "r²SCAN+rVV10", "program": "dft", "energy_above_hull_meV_per_atom": 152, "magnetic_order": "none"}, "notes_on_the_results": {"notes": ["Every transition is moved up by 0.90 eV, which makes the least direct gap 4.76 eV, as in HSE06. That is also its band gap.", "The transition across r²SCAN+rVV10's least direct gap, at the zone-boundary point k = (0.5, 0, 0), is allowed: its Kane energy 2|p|²/m is 1.00 eV, as a mean over polarisations.", "Some polarisation reaches 1 per μm at 4.76 eV, and at 5.33 eV all of them do, a spread of 0.57 eV. The first polarisation lies at 58° from b and the last at 28° from a, 88° apart.", "Up to 12 eV, the mean ε₂, smoothed by 0.1 eV, has a peak of 3.2 at 5.8 eV.", "The remaining notes are on the crystal's structure and ground state.", "The crystal's relaxation moved far from the starting structure.", "Its volume ends 10% smaller than in the measured structure from which it began. The calculation leaves out thermal and zero-point expansion."]}, "run_times": {"this_property": ["HSE06 single point with band energies (68 atoms, 12 k-points, bands at 5 k-points): 25 s on 32 vCPUs (AMD EPYC).", "r²SCAN+rVV10 single point with independent-particle optics (68 atoms, 30 k-points, 241 bands, k·p interpolation between the k-points): 49 s on 16 vCPUs (AMD EPYC).", "r²SCAN+rVV10 single point with independent-particle optics (68 atoms, 30 k-points, 1 k-point for the optics, 99 empty bands): 19 s on 16 vCPUs (AMD EPYC).", "Together these used 31 vCPU-minutes."]}}